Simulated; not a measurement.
{"series": "A metal's adatom takes a ligand from the terrace and desorbs (the metal and its face: Ru on Ru(0001); the element that it takes: F; its other ligands, which are O atoms: 1; the atoms of that element on the cell's terrace: 9)", "what_changes": "the atoms of that element that it already has", "about": "These values are gathered from the members' own records, and the series may have further members that aren't given here. A pair of members is compared in the methods that have both. The methods disagree on it if two put it in opposite orders, each by more than any stated margin, and it's otherwise too close to tell if one is within that margin. Signs are counted likewise. A percentage is null where the mean size is within the margin. Agreement between methods doesn't show that they're right.", "quantities": [{"quantity": "the barrier to the ligand's uptake, from the lowest earlier minimum, in eV"}, {"quantity": "the reaction energy of the ligand's uptake, to the lowest adsorbed product found, in eV", "methods_and_checks": ["Plane-wave PAW DFT on slabs in the DFT code, with no zero-point terms. A learned potential proposed the structures, r²SCAN+rVV10 converged them, and any other method is a single point on those. This sort of step hasn't been checked against measurements. In a related check of 14 measured bonds of H, O, Cl and I atoms to metals, r²SCAN+rVV10 overbound by a mean 12% (28% in the four with a halogen), where RPBE erred by 5%. RPBE has no dispersion term, so can put a state that dispersion binds, as it does a large adsorbed molecule, far too high. The methods' agreement is therefore also counted without it."], "agreement": {"margin": 0.03, "all methods but RPBE": {"on_each_pair's_order": {"agree": 3, "disagree": 0}}, "all methods": {"on_each_pair's_order": {"agree": 3, "disagree": 0}}, "rev-vdW-DF2 against r²SCAN+rVV10": {"on_each_pair's_order": {"agree": 3, "disagree": 0}, "mean_difference": 0.0767, "mean_absolute_difference_as_percent_of_the_mean_size": 20.0}, "RPBE against r²SCAN+rVV10": {"on_each_pair's_order": {"agree": 3, "disagree": 0}, "mean_difference": 0.08, "mean_absolute_difference_as_percent_of_the_mean_size": 41.1}}}, {"quantity": "the desorption energy of the lowest adsorbed product found, in eV", "methods_and_checks": ["Plane-wave PAW DFT on slabs in the DFT code, with no zero-point terms. A learned potential proposed the structures, r²SCAN+rVV10 converged them, and any other method is a single point on those. This sort of step hasn't been checked against measurements. In a related check of 14 measured bonds of H, O, Cl and I atoms to metals, r²SCAN+rVV10 overbound by a mean 12% (28% in the four with a halogen), where RPBE erred by 5%. RPBE has no dispersion term, so can put a state that dispersion binds, as it does a large adsorbed molecule, far too high. The methods' agreement is therefore also counted without it."], "agreement": {"margin": 0.03, "all methods but RPBE": {"on_each_pair's_order": {"agree": 2, "disagree": 1}}, "all methods": {"on_each_pair's_order": {"agree": 2, "disagree": 1}}, "rev-vdW-DF2 against r²SCAN+rVV10": {"on_each_pair's_order": {"agree": 2, "disagree": 1}, "mean_difference": -0.377, "mean_absolute_difference_as_percent_of_the_mean_size": 9.2}, "RPBE against r²SCAN+rVV10": {"on_each_pair's_order": {"agree": 2, "disagree": 1}, "mean_difference": -2.06, "mean_absolute_difference_as_percent_of_the_mean_size": 50.5}}}, {"quantity": "the reaction energy, to the product in the gas, in eV", "methods_and_checks": ["Plane-wave PAW DFT on slabs in the DFT code, with no zero-point terms. A learned potential proposed the structures, r²SCAN+rVV10 converged them, and any other method is a single point on those. This sort of step hasn't been checked against measurements. In a related check of 14 measured bonds of H, O, Cl and I atoms to metals, r²SCAN+rVV10 overbound by a mean 12% (28% in the four with a halogen), where RPBE erred by 5%. RPBE has no dispersion term, so can put a state that dispersion binds, as it does a large adsorbed molecule, far too high. The methods' agreement is therefore also counted without it."], "agreement": {"margin": 0.03, "all methods but RPBE": {"on_each_pair's_order": {"agree": 1, "disagree": 2}}, "all methods": {"on_each_pair's_order": {"agree": 1, "disagree": 2}}, "rev-vdW-DF2 against r²SCAN+rVV10": {"on_each_pair's_order": {"agree": 1, "disagree": 2}, "mean_difference": -0.287, "mean_absolute_difference_as_percent_of_the_mean_size": 8.2}, "RPBE against r²SCAN+rVV10": {"on_each_pair's_order": {"agree": 1, "disagree": 2}, "mean_difference": -1.98, "mean_absolute_difference_as_percent_of_the_mean_size": 56.5}}}]}